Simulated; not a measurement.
{"formula": "Y3Rh8Sn", "space_group": "R3m", "property": "Mössbauer parameters", "of": {"nucleus": "119Sn"}, "method": {"name": "r²SCAN", "program": "dft", "known_error": "In our tests its isomer shifts missed 27 measured ones by 0.12 mm/s on average, and its splittings were typically a quarter off, and too large for tin(II)."}, "notes": ["The parameters are for atoms at rest. Velocities are for the γ ray of 23.87 keV. The splitting has the sign of eQVzz, for the excited level's tabulated quadrupole moment Q of −132 mb (Stone, IAEA, INDC(NDS)-0833, 2021).", "The isomer shift is against CaSnO₃ or SnO₂, from the density at the nucleus by a straight line that is fitted to the measured shifts of 27 sites. How well it ranks similar crystals hasn't been tested.", "Spin–orbit coupling is left out, which can move the gradients at and beside Sn. In our tests it moved some heavy elements' by next to nothing, and Bi's in Bi₂Se₃ by over half."], "values": {"sites": {"Sn": {"isomer_shift_mm_per_s": 2.07, "quadrupole_splitting_mm_per_s": 0.06, "Vzz_1e21_V_per_m2": -0.7, "asymmetry": 0, "Vzz_axis": "along c (towards a neighbouring Y)"}}}, "structure": {"cell": {"a": 5.274, "c": 25.908}, "sites": [["Y", "3a", 0, 0, 0], ["Y", "3a", 0, 0, 0.1278], ["Y", "3a", 0, 0, 0.5083], ["Rh", "3a", 0, 0, 0.3153], ["Rh", "3a", 0, 0, 0.8157], ["Rh", "9b", 0.1676, 0.8324, 0.3989], ["Rh", "9b", 0.167, 0.833, 0.8995], ["Sn", "3a", 0, 0, 0.6308]], "relaxed_in": "r²SCAN", "starting_structure": "a calculated one from the Alexandria database"}, "ground_state": {"method": "r²SCAN", "program": "dft", "energy_above_hull_meV_per_atom": 45, "magnetic_order": "none"}, "notes_on_the_results": {"notes": ["By Löwdin's projections, Sn's valence shell holds 1.44 s and 2.59 p electrons, of which the p orbital along the axis of Vzz holds 0.86 electrons, and the two across it 0.86 each on average. These counts move charge from anions to cations, so they compare only between sites with like neighbours, and to about 0.03 electron. In our tests an imbalance of under 0.2 electron followed the gradient poorly. In a few test crystals an s electron was worth about +3.6 mm/s of shift, and a p electron −0.4."]}, "run_times": {"this_property": ["r²SCAN single point with electric field gradients (12 atoms, 864 k-points): 23 s on 16 vCPUs (AMD EPYC).", "r²SCAN single point with electric field gradients (12 atoms, 500 k-points): 55 s on 4 vCPUs (Intel Xeon).", "r²SCAN single point (12 atoms, 500 k-points): 63 s on 4 vCPUs (Intel Xeon).", "Together these used 14 vCPU-minutes."]}}